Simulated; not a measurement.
{"formula": "TaNb12Pt3", "space_group": "Pmmm", "property": "optical response and colour of a metal", "method": {"name": "r²SCAN", "program": "dft", "known_error": "In our tests on 21 metals, its reflectance near 633 nm missed the measured one by 4 percentage points in the median, but by 19 to 28 in copper, TiN and AuAl₂, and in an earlier test by 38 in VN."}, "notes": ["The spectrum is that of independent particles, without local fields or spin–orbit coupling. The free electrons' damping isn't calculated, but taken as 0.1 eV. The transitions between bands are smeared by 0.1 eV, and their lifetimes, which would smooth peaks and dips, are left out.", "A reflectance is a flat surface's at normal incidence, and the colour is that of its mirror reflection in daylight. They and ε are means over polarisations. The film is free-standing and has that mean ε, and the sunlight is AM1.5G. The sphere is far smaller than the wavelength, and a value for a range is a mean over photon energy.", "The lowest plasmon is taken as the first energy at which ε₁ rises through zero with an ε₂ under 2, or under 5 if that zero is sharp. The strongest peak of energy loss can lie far higher. Over 8 eV ε₁ often grazes zero, so the plasmon can be many eV wide, and another zero could have counted. Its energy hasn't been tested against measurement."], "structure": {"cell": {"a": 5.19, "b": 5.201, "c": 10.416}, "sites": [["Ta", "1a", 0, 0, 0], ["Nb", "2k", 0.2497, 0.5, 0], ["Nb", "2l", 0.2503, 0.5, 0.5], ["Nb", "2s", 0.5, 0, 0.1297], ["Nb", "2s", 0.5, 0, 0.3788], ["Nb", "4u", 0, 0.2491, 0.2504], ["Pt", "1c", 0, 0, 0.5], ["Pt", "2t", 0.5, 0.5, 0.2529]], "relaxed_in": "r²SCAN", "starting_structure": "a guess, made by putting other elements into another crystal's structure, and relaxing or resizing it with learned potentials"}, "values": {"unscreened_plasma_energy_of_free_electrons_eV": 2.59, "least_unscreened_plasma_energy_over_polarisations_eV": 2.18, "polarisation_of_plasmon_and_onset": "along a", "lowest_plasmon_eV": 21.04, "interband_onset_eV": null, "reflectance_percent": {"450 nm": 64, "550 nm": 66, "633 nm": 66, "650 nm": 66}, "permittivity_at_633_nm": {"ε1": -6.3, "ε2": 36}, "interband_ε2": {"0.5 eV": 126, "0.75 eV": 84, "1 eV": 65, "1.25 eV": 59, "1.5 eV": 45, "2 eV": 35, "3 eV": 17, "5 eV": 13}, "plasmonic_quality_−ε1/ε2_at_633_nm": 0.18, "colour_CIELAB": {"L*": 85, "a*": 0, "b*": 1, "C*": 1}, "sunlight_absorbed_by_an_opaque_piece_percent": 33, "daylight_through_a_10_nm_film_percent": 13, "width_of_hyperbolic_range_eV": 0.0, "absorption_of_a_small_sphere_in_water_um2_per_um3": {"400 to 700 nm": 10, "700 to 1350 nm": 2.9}, "mean_interband_ε2_from_800_to_2500_nm": 71}, "ground_state": {"method": "r²SCAN", "program": "dft", "energy_above_hull_meV_per_atom": 7, "magnetic_order": "none"}, "notes_on_the_results": {"notes": ["The free electrons' plasma energy is 2.59 eV (3.0 along a, 2.6 along b and 2.2 along c). The plasmon is given for light polarised along a, where the crystal conducts best. With the transitions between bands, the lowest plasmon lies at 21.04 eV, where that polarisation's ε₁ rises through zero and ε₂, with the free electrons' part, is 0.73.", "For light polarised along a, the ε₂ of the transitions between bands is already over 1 at 0.3 eV, the lowest energy that is looked at, so no onset is given. A clear window, in which it stays under 1 just above the plasmon, is looked for only where the plasmon lies under 5 eV.", "The absorption of a small sphere of it in water has no strong, clear peak between 0.5 and 5 eV, but rises to 42 μm² per μm³ by 5 eV. The sphere's plasmon needs ε₁ near −3.5 and a small ε₂.", "From 0.79 eV to 1.26 eV, ε₁ is negative for one polarisation and positive for another, and that is the widest of several such stretches. But to count as hyperbolic it has to be larger in size than ε₂ in both, and no such range is 0.05 eV wide. Within that stretch it comes nearest at 1.16 eV, where ε is −5.1 + 58i along a, −2.7 + 66i along b and 5.7 + 62i along c."]}, "run_times": {"this_property": ["r²SCAN single point with independent-particle optics (16 atoms, 216 k-points, 277 bands, k·p interpolation between the k-points): 5.3 min on 4 vCPUs (AMD EPYC)."]}}